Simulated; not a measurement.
{"reaction": "BH2(tBu) → BH + isobutane", "what": "Reductive elimination of H–tBu from (tert-butyl)borane, in the gas", "ligands": {"tBu": "tert-butyl"}, "about": "Each species is calculated as one uncharged molecule in vacuum, in its lowest form found, whatever its form in a real solid, liquid or vapour. Molecules are chosen to fill series, and some have never been made.", "series": ["Reductive elimination of H–tBu from MH2(tBu), in the gas", "Reductive elimination of H–X from BH2X, in the gas"], "method": {"program": "The DFT code, in Gaussian basis sets, with all electrons and scalar relativity (X2C).", "structures": "Shapes, conformers and spins were searched with the learned potential OrbMol-v2. The lowest few of each spin were then relaxed in PBE0-D3(BJ), which also gave the harmonic vibrations. That used x2c-TZVPPall on C and H, and the energies' basis on other atoms.", "energies": "Single points on those structures, each with a search for lower electronic states, in x2c-TZVPPall (quadruple zeta from K on) with added diffuse functions, and with no counterpoise correction. Open shells are unrestricted, and so is a singlet where that lowers it. Each species has the spin that is lowest in ωB97M-V, which is the main method. ωB97M(2) is a double hybrid.", "CCSD(T)": "On restricted Hartree–Fock orbitals, in x2c-TZVPPall, plus MP2's change on going to x2c-QZVPPall with added diffuse functions. Hf to Hg instead have cc-pwCVTZ-PP and cc-pwCVQZ-PP, with core potentials. The valence is correlated, with any shells just under it, and the rest is frozen. It isn't extrapolated to a complete basis.", "thermal_terms": "An ideal gas at 1 bar, of rigid rotors with PBE0-D3(BJ)'s unscaled harmonic vibrations. The entropy of modes under about 100 cm⁻¹ is damped by Grimme's formula. Only one conformer counts, so entropies and free energies of floppy molecules are rough. All the methods share these terms, and the spin–orbit shift.", "charges_and_bond_orders": "Intrinsic charges and spin populations come from the DFT code's own form of intrinsic atomic orbitals, and bond orders are Wiberg–Mayer indices in similar orbitals.", "spin_orbit_coupling": "Only degenerate radicals' first-order lowering is counted, from their PBE0 orbitals, or for a free atom from the DFT code's built-in PBE atom."}, "check_against_measurements": "This reaction counts as unchecked, as the check had too few cases like it. On 16 measured enthalpies of reductive elimination (of H2, CH4, SiH4 or a halogen, mostly from groups 13 and 14), ωB97M-V is off by a mean of 11 kJ/mol (3.7%), and passes the marks that were set beforehand.", "check_of_the_search": "Of 139 random reactions that were searched again, with 2.5 times the effort and other random starts, 0 of 263 species and 2 of 32 saddles came out over 4 kJ/mol lower. The largest fall in a barrier was 41 kJ/mol (13%). The reaction enthalpies moved by a mean of 0.1 kJ/mol (0.04%). That leaves out 1 whose repeat hadn't ended.", "doubts": ["Some of these results are doubtful; see the notes after them."], "products_less_reactants": {"enthalpy_at_298_K_kJ_per_mol": {"ωB97M-V": 346.2, "PBE0-D3(BJ)": 365.8, "r²SCAN-D4": 365.6, "ωB97M(2)": 349.5, "CCSD(T)": 326.5}, "agreement": "The 5 values agree on its sign. They span 39 kJ/mol, or 11% of ωB97M-V's.", "its_parts_kJ_per_mol": {"ωB97M-V electronic energy": 353.1, "spin–orbit shift": 0.0, "PBE0-D3(BJ) zero-point energy": -11.2, "heating to 298 K": 4.2}, "PBE0-D3(BJ)_entropy_at_298_K_J_per_mol_K": 130, "ωB97M-V_Gibbs_energy_at_1_bar_kJ_per_mol": {"298 K": 307, "500 K": 281, "700 K": 255}, "D3(BJ)_dispersion's_part_of_PBE0's_value_kJ_per_mol": 6.8}, "barrier": {"path": "One step, in the reactant's spin, in which a hydrogen moves from the centre to the ligand, which leaves. No other mechanism was searched, and one may be faster.", "no_result": "In 48 tries the learned potential OrbMol-v2 found no saddle point that joins these reactants and products. That doesn't show that there is none."}, "species": [{"species": "BH2(tBu)", "name": "(tert-butyl)borane", "formula": "C4H11B", "spin": "singlet", "starts_relaxed": {"by the learned potential": 24, "by DFT, until clearly higher": 1}, "in_PBE0-D3(BJ)": {"bonds_to_the_centre": [{"ligand": "H", "count": 2, "distances_Å": {"B–H": 1.199}, "bond_order": 0.98, "relaxed_force_constant_N_per_m": 366, "ligand's_intrinsic_charge_e": 0.02}, {"ligand": "tBu", "count": 1, "distances_Å": {"B–C": 1.555}, "bond_order": 1.0, "relaxed_force_constant_N_per_m": 362, "ligand's_intrinsic_charge_e": -0.08}], "angles_degrees": {"C–B–H": [120], "H–B–H": [119]}, "centre's_charge_e": {"intrinsic": 0.05, "Bader": 1.91}, "dipole_moment_D": 0.67, "highest_filled_level_eV": -8.11, "orbital_gap_eV": 6.92, "zero_point_energy_kJ_per_mol": 370.6, "entropy_at_298_K_J_per_mol_K": 334, "strongest_harmonic_infrared_bands_[cm⁻¹,km/mol]": [[2558, 116], [2638, 132], [3026, 86], [3096, 71], [3116, 75]], "atoms_Å": "B 0.000 0.000 0.000; H 0.385 0.602 0.963; H -1.131 -0.398 -0.022; C 2.180 0.558 -1.290; C 0.991 -0.383 -1.135; C 0.340 -0.655 -2.487; C 1.482 -1.724 -0.533; H 2.671 0.742 -0.332; H 1.870 1.524 -1.696; H 2.924 0.138 -1.976; H -0.499 -1.348 -2.394; H 1.061 -1.090 -3.187; H -0.038 0.266 -2.936; H 2.216 -2.163 -1.217; H 0.673 -2.449 -0.413; H 1.975 -1.590 0.434"}}, {"species": "BH", "name": "boron monohydride", "formula": "HB", "spin": "singlet", "spins_tried": ["singlet", "triplet"], "starts_relaxed": {"by the learned potential": 18, "by DFT, until clearly higher": 2}, "in_PBE0-D3(BJ)": {"bonds_to_the_centre": [{"ligand": "H", "count": 1, "distances_Å": {"B–H": 1.234}, "bond_order": 1.0, "relaxed_force_constant_N_per_m": 301, "ligand's_intrinsic_charge_e": 0.01}], "centre's_charge_e": {"intrinsic": -0.01, "Bader": 0.68}, "dipole_moment_D": 1.41, "highest_filled_level_eV": -6.81, "orbital_gap_eV": 4.51, "zero_point_energy_kJ_per_mol": 14.1, "entropy_at_298_K_J_per_mol_K": 172, "strongest_harmonic_infrared_bands_[cm⁻¹,km/mol]": [[2352, 261]], "atoms_Å": "B 0.000 0.000 0.000; H -0.679 0.553 0.870"}}, {"species": "isobutane", "name": "isobutane", "formula": "C4H10", "smiles": "CC(C)C", "spin": "singlet"}], "notes_on_the_results": {"doubts": ["The DFT code warned of BH in r²SCAN-D4 (unstable start), so that method's value is less sure."]}, "run_times": ["search over shapes, conformers and spins, with the learned potential OrbMol-v2, 3 runs (2 to 16 atoms): 12 to 30 s each on 4 vCPUs (AMD EPYC).", "PBE0-D3(BJ) relaxations and vibrations, in the DFT code, 3 runs (2 to 16 atoms): 19 to 89 s each on 4 vCPUs (AMD EPYC).", "single points in four functionals, with PBE0's charges and bond orders, in the DFT code, 3 runs (2 to 16 atoms): 21 to 112 s each on 4 vCPUs (AMD EPYC).", "CCSD(T) in a triple-zeta basis, and MP2 in a quadruple-zeta one, in the DFT code, 2 runs (14 to 16 atoms): 26 to 45 s each on 16 vCPUs (AMD EPYC).", "CCSD(T) in a triple-zeta basis, and MP2 in a quadruple-zeta one, in the DFT code (2 atoms): 8 s on 4 vCPUs (AMD EPYC).", "search for the saddle point, with the learned potential OrbMol-v2 (16 atoms): 361 s on 4 vCPUs (AMD EPYC)."]}